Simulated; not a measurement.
{"formula": "YScO3", "space_group": "P6_3cm", "property": "Seebeck coefficient against doping and temperature", "of": {"carriers": "electrons"}, "method": {"name": "Boltzmann equation at a constant relaxation time, on HSE06's bands with spin–orbit coupling, as our own script fitted them to its levels and r²SCAN's", "program": "The DFT code and BoltzTraP2 26.3.1", "known_error": "In our only tests with gaps over 1 eV in r²SCAN, on three oxides and TiCoSb, whose gaps reach 2.2 eV, it fell short of all 14 measured coefficients, typically by a third. Our checks add no k-points between the lines that a note describes, so a value can occasionally be off by several times what they show, above all where many bands cross near an edge, as in a supercell."}, "notes": ["Each mass is that of one parabolic band with as many electrons and the same conductivity or Seebeck coefficient.", "While one sign of carrier conducts, the coefficient depends on how the relaxation time changes with energy, and not on its length. The second set of values has scattering in proportion to the density of states, which in doped crystals missed measurements by more, nearly always falling short, and sometimes had the wrong sign.", "The highest power factor is sought among the dopings of 10¹⁷ to 10²¹ per cm³ that give the coefficient the carriers' own sign, and leave the Fermi level within 0.5 eV of the gap.", "Doping only moves the Fermi level in the static crystal's bands, which is crude at 10²¹ per cm³. Phonon drag and polarons are left out, and whether the crystal can be so doped or so heated isn't calculated.", "The remaining notes are on the crystal's structure and ground state.", "The gap in r²SCAN is typically 20 to 30% too narrow, by our tests."], "caution": "Some of these results are doubtful; see the notes after them.", "structure": {"cell": {"a": 6.168, "c": 12.178}, "sites": [["Y", "2a", 0, 0, 0], ["Y", "4b", "1/3", "2/3", 0.0382], ["Sc", "6c", 0.3337, 0, 0.2726], ["O", "2a", 0, 0, 0.2979], ["O", "4b", "1/3", "2/3", 0.2532], ["O", "6c", 0.3081, 0, 0.105], ["O", "6c", 0.3588, 0, 0.4392]], "relaxed_in": "r²SCAN", "starting_structure": "a calculated one from the Materials Project"}, "values": {"net_doping_per_cm3": [1e+18, 1e+19, 1e+20, 1e+21], "seebeck_coefficient_microvolt_per_K": {"300 K": [-635, -437, -239, -62], "600 K": [-696, -498, -300, -108], "900 K": [-732, -534, -335, -140]}, "seebeck_coefficient_with_scattering_by_density_of_states_microvolt_per_K": {"300 K": [-623, -426, -231, -59], "600 K": [-690, -492, -294, -104], "900 K": [-725, -527, -329, -133]}, "seebeck_coefficient_by_axis_microvolt_per_K": {"a": {"300 K": [-635, -437, -239, -62], "600 K": [-697, -498, -300, -108], "900 K": [-732, -534, -335, -140]}, "c": {"300 K": [null, null, null, null], "600 K": [null, null, null, null], "900 K": [null, null, null, null]}}, "conductivity_over_relaxation_time_1e18_per_ohm_m_s": {"300 K": [0.029, 0.29, 2.9, 29], "600 K": [0.029, 0.29, 2.9, 28], "900 K": [0.028, 0.28, 2.8, 28]}, "conductivity_over_relaxation_time_by_axis_1e18_per_ohm_m_s": {"a": {"300 K": [0.044, 0.44, 4.4, 43], "600 K": [0.043, 0.43, 4.3, 42], "900 K": [0.043, 0.43, 4.3, 42]}, "c": {"300 K": [null, null, null, null], "600 K": [null, null, null, null], "900 K": [null, null, null, null]}}, "fermi_level_above_the_conduction_band_bottom_eV": {"300 K": [-0.13, -0.07, 0.0, 0.12], "600 K": [-0.3, -0.19, -0.06, 0.12], "900 K": [-0.49, -0.32, -0.13, 0.1]}, "conductivity_mass_in_electron_masses": {"300 K": [0.96, 0.96, 0.96, 0.98], "600 K": [0.97, 0.97, 0.97, 1.0], "900 K": [0.99, 0.99, 0.99, 1.0]}, "seebeck_mass_in_electron_masses": {"300 K": [3.0, 3.0, 2.9, 2.1], "600 K": [2.4, 2.4, 2.4, 2.0], "900 K": [2.1, 2.1, 2.1, 1.8]}, "highest_power_factor_over_relaxation_time_1e10_W_per_m_K2_s": {"300 K": 19, "600 K": 38, "900 K": 56}, "doping_at_that_power_factor_per_cm3": {"300 K": 2e+20, "600 K": 5e+20, "900 K": 7e+20}, "seebeck_coefficient_at_that_power_factor_microvolt_per_K": {"300 K": -165, "600 K": -169, "900 K": -168}, "gap_of_these_bands_eV": 4.87}, "ground_state": {"method": "r²SCAN", "program": "dft", "energy_above_hull_meV_per_atom": 24, "magnetic_order": "none"}, "notes_on_the_results": {"notes": ["The bands are r²SCAN's, corrected by a fit to HSE06's own levels at 36 k-points. Near the edges the fit misses a point that is left out of it by about 2 meV, on average.", "The bands have a gap of 4.87 eV, against a gap of 3.67 eV in r²SCAN with spin–orbit coupling.", "The sums count the calculated bands' states within 1.2 eV of the band edges, with BoltzTraP2's limit on the Fermi function's argument (fd._FD_XMAX) set to 60. For the second set, our script finds the mean squared velocity at each energy in bins of 0.005 meV, on up to eight randomly shifted k-meshes.", "BoltzTraP2 interpolated the bands from 91 k-points that symmetry leaves distinct, and misses further points near the edges by about 3 meV. The crystal's lattice planes lie up to 12.2 Å apart, so each k-point near a band edge was put on a line of 12 across the zone, at right angles to those planes. As a check, the sums were repeated with lines of half as many, and with a Fourier series that is smoother from one line to the next, each time with other random shifts. That changes the given tables of Seebeck coefficients and conductivities by 1% or less, with a coefficient's size taken as at least 86 μV/K and at most 500. The values along an axis are null wherever it conducts under 2% as well as the best, since the fit's errors of a few meV can exceed the bands' own dispersion along it.", "The values without an axis are for grains of all orientations side by side. It can conduct under 5% as well along c as it does at best, so the coefficient there is of little use.", "The remaining notes are on the crystal's structure and ground state.", "Another structure of this formula, one from the Materials Project in space group Pnma, lies 9 meV per atom below the crystal."]}, "run_times": {"this_property": ["r²SCAN+SOC single point with band energies, 4 runs (30 atoms, 32 k-points): from 22 s (bands at 3 k-points) to 82 s (bands at 47 k-points) on 16 vCPUs (AMD EPYC), summing to 2.9 min.", "Gaussian-process model of a hybrid's correction to the bands, 3 runs: 1 to 2 s each on 4 vCPUs (AMD EPYC), summing to 5 s.", "HSE06+SOC single point with band energies, 5 runs (30 atoms, 18 k-points, bands at 6 k-points, light settings): 5.1 to 6.1 min each on 32 vCPUs (AMD EPYC), summing to 27 min.", "r²SCAN+SOC single point with band energies (30 atoms, 32 k-points, bands at 57 k-points): 2.2 min on 16 vCPUs (Intel Xeon).", "BoltzTraP2, band interpolation and Boltzmann transport, 3 runs (30 atoms, 52 bands): from 58 s (91 irreducible k-points) to 80 s (58 irreducible k-points) on 4 vCPUs (AMD EPYC), summing to 3.5 min.", "Together these used 16 vCPU-hours."]}}